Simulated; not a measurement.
{"material": "amorphous SiO₂/largely crystalline HfO₂ with an oxide layer of 75% La and 25% Mg", "family": "dipole layers between amorphous silica and largely crystalline hafnia", "design": {"dopant": "La", "codopant": "Mg", "share": 25}, "added_cations_1e14_per_cm2": {"La": 5.44, "Mg": 1.81}, "method": "Learned potentials made this structure. NEP89 quenched the two films, and PET-MAD relaxed them, and then, with every mass set to 25 u, melted the middle of the stack at 5000 K, held it at 3200 K for 4.5 ps, cooled it to 1400 K in 9 ps and then to 100 K, and relaxed it. r²SCAN at 500 eV (PAW, Γ point, dipole correction) then relaxed it for up to 12 steps, towards 0.12 eV/Å. Atoms tagged 0 stayed where the potentials put them, and those tagged 2 moved as one body. The undoped stacks' and crystalline oxides' values were calculated beforehand in the DFT code, with the same PAW files. A threshold shift is the vacuum step of a blank, which is the same stack with a layer of HfO₂, less this stack's.", "check_against_measurements": "This method missed its check: for six elements, differences between mean shifts were 0.32 V off, where 0.25 was allowed and predicting no change gives 0.44. That supports a large change's direction, and not its size. The other quantities are unchecked.", "limits": "There is no silicon channel, gate metal or fixed charge, and the layer was put at the interface by hand. The potentials have no explicit long-range electrostatics. PET-MAD's energies favour large dipoles more than r²SCAN's do, so it probably exaggerates differences between layers. The slab's free faces can set its gap. The melt's height is fixed by an assumed volume for each oxide, which the added thickness mostly repeats.", "note": "This is one small glass. Its step scatters from glass to glass by 0.6 to 1.2 V, depending on the layer, so only the mean of many is a prediction. A state's shares are as the DFT code divides it among the atoms, and another division would give other shares.", "zero_of_the_shifts": "The blank only adds HfO₂ to HfO₂, which should shift nothing, yet its vacuum step lies 0.26 ± 0.05 V from that of the stack with no layer, for an unknown cause. So the zero of these shifts is unsure by about that much, and those from the blank were mostly more negative than the measured ones.", "threshold_shift_of_all_cells_V": {"mean": -0.544, "standard_error": 0.069, "cells": 126, "mean_from_the_stack_with_no_layer": -0.279}, "r2SCAN": {"vacuum_step_hafnia_less_silica_eV": -0.916, "slab_gap_eV": 4.264, "highest_filled_state_shares": {"O": 0.95, "Si": 0.0, "Hf": 0.04, "La": 0.0, "Mg": 0.0}, "lowest_empty_state_shares": {"O": 0.43, "Si": 0.02, "Hf": 0.04, "La": 0.48, "Mg": 0.02}, "threshold_shift_V": -0.35, "largest_force_left_eV_per_angstrom": 0.598, "dopants": {"La": {"effective_coordination_number": 4.66, "oxygen_bond_angstrom": 2.373, "share_of_its_oxygens_on_Si": 0.61, "share_of_its_oxygens_on_Hf": 0.43}, "Mg": {"effective_coordination_number": 4.3, "oxygen_bond_angstrom": 2.021, "share_of_its_oxygens_on_Si": 0.11, "share_of_its_oxygens_on_Hf": 0.78}}, "Si_O_Si_bridges": 39, "oxygens_on_one_Si": 18, "O_O_bonds": 0}, "structure_from_the_learned_potentials": {"cell_angstrom": [10.5, 10.5, 29.0], "elements": "O O Si O O O O O O Si Si O Si Si Si O O O Si O O O Si O O O Si Si O O Si O O O Si O Si O O Si O O O O O Si O Si O Si Si O O Si Si Si O O O O O Si O O O O Si Si O O O O Hf O O Hf Hf O O Hf O O O Hf O O O O O O O O O Hf O O O Hf Hf O O Hf O Hf O O Hf O Hf O Hf O O O Hf O Hf Hf O O O O O Hf Hf O Hf Hf Hf Hf O O O O O O Hf O O O O Hf O O O O La O O La La La O La Mg O O Mg La O O O O", "tags": "0111101110000010111110111110000101101110001000100110001101101110110101012112212111112221121122221122211112222121211112222211211211111122112222221111111111111111111", "positions_angstrom": [[4.499, 5.243, 7.947], [2.042, 2.493, 9.502], [4.473, 7.532, 13.07], [4.415, 1.88, 14.06], [7.139, 1.469, 12.261], [5.368, 9.921, 7.777], [3.823, 6.232, 13.82], [9.317, 0.854, 13.906], [1.311, 8.614, 10.902], [0.792, 3.009, 8.597], [7.914, 2.068, 6.323], [8.447, 5.785, 8.456], [2.76, 0.124, 5.583], [0.438, 2.083, 5.812], [8.621, 6.239, 9.988], [2.792, 8.955, 5.169], [3.68, 8.015, 11.785], [6.813, 0.166, 14.616], [9.502, 5.451, 15.277], [8.814, 8.664, 12.656], [9.241, 10.259, 10.648], [0.823, 3.657, 5.428], [3.596, 1.216, 12.824], [6.743, 9.538, 11.254], [2.143, 8.807, 16.43], [9.504, 3.431, 12.068], [2.625, 3.366, 10.736], [3.788, 9.513, 7.97], [1.086, 4.467, 7.878], [6.609, 2.054, 5.318], [2.963, 7.455, 6.0], [2.315, 0.447, 13.397], [4.731, 3.863, 5.693], [5.853, 4.497, 12.47], [4.068, 5.677, 9.435], [4.02, 1.155, 5.164], [2.767, 8.184, 10.457], [0.324, 6.323, 15.159], [8.344, 7.795, 10.122], [8.201, 5.135, 6.999], [9.337, 1.757, 5.57], [6.716, 5.608, 6.43], [10.023, 5.706, 10.557], [8.079, 3.522, 7.027], [2.84, 0.066, 7.202], [6.01, 0.874, 8.192], [5.372, 6.246, 10.215], [5.057, 2.26, 5.85], [9.622, 5.495, 6.229], [10.356, 4.166, 10.932], [6.098, 5.832, 11.578], [3.342, 8.028, 7.477], [1.396, 0.926, 5.122], [5.08, 5.308, 6.418], [6.156, 0.535, 11.295], [7.083, 6.157, 16.935], [7.493, 1.018, 7.513], [6.072, 1.142, 9.789], [3.797, 4.292, 10.207], [1.676, 6.366, 6.017], [4.676, 0.411, 11.924], [8.305, 9.068, 11.142], [10.068, 3.236, 9.607], [4.261, 6.503, 5.619], [3.462, 9.381, 9.553], [9.542, 4.024, 16.068], [0.707, 5.04, 6.366], [7.745, 1.221, 13.84], [0.707, 1.94, 7.394], [2.875, 6.73, 9.672], [5.08, 1.998, 7.463], [6.023, 7.093, 12.604], [9.103, 4.677, 22.339], [5.602, 10.229, 20.232], [2.1, 10.219, 20.214], [3.851, 2.09, 23.444], [7.351, 2.091, 23.446], [2.187, 3.334, 16.019], [5.6, 6.039, 23.819], [7.785, 3.931, 12.885], [3.899, 4.823, 18.151], [5.632, 7.446, 20.056], [9.008, 7.479, 19.764], [9.16, 9.012, 18.363], [0.347, 8.813, 22.063], [9.104, 3.234, 23.868], [3.851, 8.812, 22.06], [8.416, 6.422, 16.099], [9.204, 2.27, 19.99], [3.855, 6.091, 21.86], [5.808, 5.768, 16.08], [7.454, 2.493, 18.21], [7.346, 8.811, 22.061], [9.096, 9.925, 22.346], [7.349, 6.092, 21.86], [9.097, 0.791, 23.818], [2.134, 4.966, 20.223], [0.374, 6.287, 19.715], [5.599, 9.929, 22.349], [7.356, 3.562, 22.052], [2.1, 3.232, 23.862], [0.397, 1.141, 19.666], [7.37, 4.984, 18.061], [5.65, 3.6, 18.299], [9.008, 4.933, 20.161], [0.352, 6.093, 21.859], [5.604, 4.679, 22.337], [5.6, 0.794, 23.825], [0.348, 7.336, 23.449], [0.382, 10.185, 18.273], [3.85, 7.337, 23.449], [4.684, 8.666, 14.188], [9.095, 8.48, 23.873], [5.66, 4.895, 20.139], [9.199, 3.653, 18.441], [2.227, 2.186, 19.35], [7.323, 6.306, 19.844], [0.35, 2.089, 23.443], [2.099, 6.037, 23.815], [3.854, 3.561, 22.05], [2.1, 0.79, 23.816], [0.347, 0.842, 21.859], [5.542, 8.88, 16.552], [7.417, 1.079, 19.719], [7.346, 7.336, 23.45], [0.354, 4.888, 18.314], [3.779, 1.019, 19.813], [2.099, 9.924, 22.344], [5.58, 8.903, 18.606], [3.802, 6.167, 19.752], [2.074, 7.453, 19.959], [9.117, 10.256, 20.148], [3.888, 10.288, 18.216], [0.381, 7.672, 18.11], [3.857, 0.842, 21.861], [2.099, 8.48, 23.871], [2.077, 8.904, 18.514], [7.339, 10.085, 18.333], [7.347, 0.842, 21.862], [0.352, 3.562, 22.048], [5.596, 8.483, 23.878], [2.103, 4.676, 22.337], [9.1, 6.039, 23.817], [5.602, 3.236, 23.864], [4.987, 2.629, 16.71], [7.078, 7.421, 17.976], [7.576, 8.5, 14.633], [1.409, 4.236, 11.335], [8.628, 5.352, 13.89], [3.799, 7.294, 15.966], [0.376, 2.151, 15.627], [4.688, 0.346, 15.816], [7.515, 2.734, 14.406], [0.336, 10.164, 12.189], [0.37, 7.966, 16.138], [9.181, 8.981, 16.305], [5.412, 2.196, 19.671], [2.068, 3.831, 18.155], [4.163, 3.967, 14.926], [3.131, 2.482, 11.943], [3.853, 7.671, 18.293], [0.047, 2.249, 17.859], [7.622, 5.463, 11.077]]}, "structure_after_r2SCAN": {"cell_angstrom": [10.5, 10.5, 29.0], "elements": "O O Si O O O O O O Si Si O Si Si Si O O O Si O O O Si O O O Si Si O O Si O O O Si O Si O O Si O O O O O Si O Si O Si Si O O Si Si Si O O O O O Si O O O O Si Si O O O O Hf O O Hf Hf O O Hf O O O Hf O O O O O O O O O Hf O O O Hf Hf O O Hf O Hf O O Hf O Hf O Hf O O O Hf O Hf Hf O O O O O Hf Hf O Hf Hf Hf Hf O O O O O O Hf O O O O Hf O O O O La O O La La La O La Mg O O Mg La O O O O", "tags": "0111101110000010111110111110000101101110001000100110001101101110110101012112212111112221121122221122211112222121211112222211211211111122112222221111111111111111111", "positions_angstrom": [[4.499, 5.243, 7.947], [2.001, 2.476, 9.587], [4.404, 7.48, 13.024], [4.223, 1.897, 14.374], [7.282, 1.554, 12.168], [5.368, 9.921, 7.777], [3.537, 6.399, 13.86], [9.456, 0.93, 13.851], [1.279, 8.568, 10.849], [0.792, 3.009, 8.597], [7.914, 2.068, 6.323], [8.447, 5.785, 8.456], [2.76, 0.124, 5.583], [0.438, 2.083, 5.812], [8.575, 6.255, 9.984], [2.792, 8.955, 5.169], [3.664, 8.002, 11.725], [6.927, 0.115, 14.418], [8.911, 5.527, 15.452], [8.767, 8.64, 12.596], [9.231, 10.263, 10.607], [0.823, 3.657, 5.428], [3.624, 1.322, 12.985], [6.726, 9.596, 11.272], [1.452, 9.057, 16.476], [9.387, 3.553, 12.094], [2.585, 3.361, 10.839], [3.788, 9.513, 7.97], [1.086, 4.467, 7.878], [6.609, 2.054, 5.318], [2.963, 7.455, 6.0], [2.318, 0.423, 13.15], [4.731, 3.863, 5.693], [5.749, 4.369, 12.296], [4.003, 5.666, 9.407], [4.02, 1.155, 5.164], [2.742, 8.174, 10.405], [-0.278, 6.405, 15.337], [8.244, 7.803, 10.089], [8.201, 5.135, 6.999], [9.337, 1.757, 5.57], [6.716, 5.608, 6.43], [9.987, 5.74, 10.548], [8.079, 3.522, 7.027], [2.84, 0.066, 7.202], [6.01, 0.874, 8.192], [5.325, 6.23, 10.151], [5.057, 2.26, 5.85], [9.622, 5.495, 6.229], [10.287, 4.197, 10.945], [6.03, 5.736, 11.48], [3.342, 8.028, 7.477], [1.396, 0.926, 5.122], [5.08, 5.308, 6.418], [6.184, 0.61, 11.302], [6.476, 6.546, 17.052], [7.493, 1.018, 7.513], [6.038, 1.159, 9.78], [3.678, 4.314, 10.202], [1.676, 6.366, 6.017], [4.794, 0.656, 12.072], [8.283, 9.09, 11.092], [10.058, 3.259, 9.608], [4.261, 6.503, 5.619], [3.447, 9.388, 9.544], [8.918, 4.158, 16.331], [0.707, 5.04, 6.366], [7.883, 1.166, 13.704], [0.707, 1.94, 7.394], [2.82, 6.731, 9.615], [5.08, 1.998, 7.463], [5.908, 6.925, 12.574], [8.502, 4.982, 22.45], [5.035, 10.522, 20.328], [1.456, 10.506, 20.332], [3.251, 2.396, 23.556], [6.751, 2.397, 23.558], [1.611, 3.488, 16.202], [5.0, 6.345, 23.931], [7.624, 3.846, 12.868], [3.271, 5.055, 18.354], [5.023, 7.755, 20.06], [8.428, 7.811, 19.918], [8.569, 9.28, 18.412], [-0.253, 9.119, 22.174], [8.503, 3.54, 23.98], [3.25, 9.118, 22.172], [7.788, 6.57, 16.136], [8.556, 2.587, 20.123], [3.254, 6.397, 21.972], [5.122, 6.307, 16.281], [6.86, 2.765, 18.21], [6.745, 9.117, 22.173], [8.495, 10.231, 22.458], [6.748, 6.398, 21.972], [8.496, 1.097, 23.93], [1.522, 5.288, 20.333], [-0.207, 6.594, 19.841], [4.998, 10.235, 22.461], [6.755, 3.868, 22.164], [1.5, 3.538, 23.974], [-0.232, 1.398, 19.805], [6.739, 5.374, 18.2], [5.05, 4.02, 18.47], [8.397, 5.254, 20.269], [-0.249, 6.399, 21.971], [5.003, 4.985, 22.449], [4.999, 1.1, 23.937], [-0.253, 7.642, 23.561], [-0.209, 10.482, 18.346], [3.249, 7.643, 23.56], [4.854, 8.648, 14.026], [8.494, 8.786, 23.985], [5.096, 5.204, 20.292], [8.603, 3.96, 18.552], [1.603, 2.48, 19.535], [6.753, 6.68, 19.964], [-0.251, 2.395, 23.554], [1.498, 6.343, 23.927], [3.253, 3.867, 22.162], [1.499, 1.096, 23.928], [-0.254, 1.148, 21.971], [5.004, 9.585, 16.615], [6.828, 1.403, 19.848], [6.745, 7.642, 23.562], [-0.245, 5.185, 18.45], [3.142, 1.302, 19.925], [1.498, 10.23, 22.456], [4.934, 9.287, 18.643], [3.212, 6.518, 19.823], [1.524, 7.766, 20.003], [8.492, 10.555, 20.242], [3.213, 10.534, 18.398], [-0.241, 7.941, 18.236], [3.256, 1.148, 21.973], [1.498, 8.786, 23.983], [1.499, 9.202, 18.539], [6.746, 10.536, 18.353], [6.746, 1.148, 21.974], [-0.249, 3.868, 22.16], [4.996, 8.789, 23.99], [1.502, 4.982, 22.449], [8.499, 6.345, 23.929], [5.001, 3.542, 23.975], [4.704, 3.301, 16.663], [6.582, 7.859, 18.033], [7.284, 8.394, 14.372], [1.326, 4.191, 11.404], [8.181, 5.312, 13.997], [3.401, 8.08, 15.798], [-0.137, 2.24, 15.873], [5.694, 1.242, 16.166], [7.516, 2.585, 14.435], [0.379, 10.141, 12.166], [-0.24, 8.084, 16.259], [8.614, 9.162, 16.42], [4.794, 2.471, 19.657], [1.456, 4.123, 18.376], [3.456, 4.178, 14.995], [3.187, 2.678, 12.15], [3.297, 7.95, 18.234], [-0.554, 2.524, 18.075], [7.58, 5.442, 11.05]]}, "run_times": ["melt and quench of 2 cells with the learned potential PET-MAD, 64 runs (163 atoms): 2,056 to 5,463 s each on 4 vCPUs (AMD EPYC, Intel Xeon).", "r²SCAN relaxation, 126 runs (163 atoms): 130 to 1,142 s each on 16 vCPUs (AMD EPYC, Intel Xeon).", "HSE06 single point, 4 runs (163 atoms): 418 to 1,018 s each on 16 vCPUs (AMD EPYC, Intel Xeon)."]}